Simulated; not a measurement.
{"formula": "Sc4Ir7Si6", "space_group": "Im-3m", "property": "optical response and colour of a metal", "method": {"name": "r²SCAN", "program": "dft", "known_error": "In our tests on 21 metals, its reflectance near 633 nm missed the measured one by 4 percentage points in the median, but by 19 to 28 in copper, TiN and AuAl₂, and in an earlier test by 38 in VN."}, "notes": ["The spectrum is that of independent particles, without local fields or spin–orbit coupling. The free electrons' damping isn't calculated, but taken as 0.1 eV. The transitions between bands are smeared by 0.1 eV, and their lifetimes, which would smooth peaks and dips, are left out.", "A reflectance is a flat surface's at normal incidence, and the colour is that of its mirror reflection in daylight. They and ε are means over polarisations. The film is free-standing and has that mean ε, and the sunlight is AM1.5G. The sphere is far smaller than the wavelength, and a value for a range is a mean over photon energy.", "The lowest plasmon is taken as the first energy at which ε₁ rises through zero with an ε₂ under 2, or under 5 if that zero is sharp. The strongest peak of energy loss can lie far higher. Over 8 eV ε₁ often grazes zero, so the plasmon can be many eV wide, and another zero could have counted. Its energy hasn't been tested against measurement."], "structure": {"cell": {"a": 8.023}, "sites": [["Sc", "8c", 0.25, 0.25, 0.25], ["Ir", "2a", 0, 0, 0], ["Ir", "12d", 0.25, 0, 0.5], ["Si", "12e", 0.3181, 0, 0]], "relaxed_in": "r²SCAN", "starting_structure": "a calculated one from the Materials Project"}, "values": {"unscreened_plasma_energy_of_free_electrons_eV": 2.67, "lowest_plasmon_eV": 19.83, "interband_onset_eV": null, "reflectance_percent": {"450 nm": 50, "550 nm": 50, "633 nm": 46, "650 nm": 45}, "permittivity_at_633_nm": {"ε1": 23, "ε2": 12}, "interband_ε2": {"0.5 eV": 12, "0.75 eV": 6.8, "1 eV": 8.5, "1.25 eV": 13, "1.5 eV": 7.3, "2 eV": 13, "3 eV": 21, "5 eV": 11}, "colour_CIELAB": {"L*": 76, "a*": -4, "b*": -1, "C*": 4}, "sunlight_absorbed_by_an_opaque_piece_percent": 55, "daylight_through_a_10_nm_film_percent": 20, "absorption_of_a_small_sphere_in_water_um2_per_um3": {"400 to 700 nm": 6.7, "700 to 1350 nm": 3.0}, "mean_interband_ε2_from_800_to_2500_nm": 9.3}, "ground_state": {"method": "r²SCAN", "program": "dft", "energy_above_hull_meV_per_atom": 0, "magnetic_order": "none"}, "notes_on_the_results": {"notes": ["The DFT code found the electrons' ground state again for the spectrum, with its own PAW datasets, at the structure that an earlier build had relaxed. The spectrum's ε₁ includes, at each photon energy, the part from the empty bands above those that are summed, and from the atoms' cores where their datasets allow that.", "The mean ε₁ first rises through zero at 0.65 eV, but with an ε₂ of 10 that is too damped to count as a plasmon. The lowest zero that is sharp, or has little loss, is the plasmon at 19.83 eV.", "Up to 8 eV, the mean ε₂ of the transitions between bands has local peaks of 14 at 1.2 eV, 25 at 2.5 eV and 19 at 4.0 eV. It is already over 1 at 0.3 eV, the lowest energy that is looked at, so no onset is given. A clear window, in which it stays under 1 just above the plasmon, is looked for only where the plasmon lies under 5 eV.", "Between 0.5 and 5 eV, a small sphere of it in water absorbs with its most prominent peak at 0.64 eV, where its cross-section for each volume is 6.0 μm² per μm³ and ε is −0.58 + 11i. By 5 eV that cross-section has risen further, to 48. The sphere's plasmon needs ε₁ near −3.5 and a small ε₂.", "ε₁ only grazes zero at the plasmon of 19.83 eV, so a small change in ε₁ would remove that crossing. At energies just above the plasmon it stays under 0.03, and it turns negative again at 20.05 eV. Its widest positive stretch after that is from 20.76 eV to the spectrum's end, at 24.00 eV."]}, "run_times": {"this_property": ["r²SCAN single point with independent-particle optics (17 atoms, 7×7×7 k-mesh, 135 empty bands, k·p interpolation between the k-points): 80 s on 16 vCPUs (Intel Xeon)."]}}